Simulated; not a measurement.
{"formula": "C10H8N14O10", "space_group": "P-1", "property": "band gap", "method": {"name": "HSE06, without phonons or spin–orbit coupling, but for the values that name the coupling", "program": "dft", "known_error": ""}, "notes": ["HSE06's band edges were sought on its k-mesh, at points where the ground state's bands lie at or near their edges, and where its own levels pointed to a narrower gap. So a place that symmetry doesn't fix is usually taken from those bands, and is only rough.", "Coordinates of k are in the reciprocal axes of the conventional cell."], "values": {"band_gap_eV": 3.37, "gap_type": "indirect, but nearly direct", "valence_top_at": "zone-boundary point k = (0, 0.5, 0)", "conduction_bottom_at": "near k = (0.3, −0.61, 0.11)", "least_direct_gap_eV": 3.38, "least_direct_gap_at": "zone-boundary point k = (0, 0.5, 0)", "band_gap_with_spin_orbit_eV": 3.37}, "structure": {"cell": {"a": 7.447, "b": 7.671, "c": 8.912, "alpha": 95.88, "beta": 105.88, "gamma": 117.12}, "sites": [["C", "2i", 0.0024, 0.4815, 0.0773], ["C", "2i", 0.0471, 0.098, 0.7992], ["C", "2i", 0.131, 0.5148, 0.3276], ["C", "2i", 0.2879, 0.5888, 0.4899], ["C", "2i", 0.3665, 0.1327, 0.8741], ["H", "2i", 0.1164, 0.9493, 0.2758], ["H", "2i", 0.152, 0.97, 0.6393], ["H", "2i", 0.4493, 0.2972, 0.1117], ["H", "2i", 0.507, 0.1239, 0.8754], ["O", "2i", 0.1885, 0.5913, 0.2055], ["O", "2i", 0.2298, 0.2728, 0.4781], ["O", "2i", 0.2835, 0.8792, 0.5036], ["O", "2i", 0.4208, 0.4933, 0.7121], ["O", "2i", 0.4844, 0.1314, 0.2925], ["N", "2i", 0.0711, 0.6264, 0.7241], ["N", "2i", 0.1441, 0.2051, 0.9505], ["N", "2i", 0.1558, 0.6496, 0.8875], ["N", "2i", 0.1807, 0.0516, 0.7494], ["N", "2i", 0.3164, 0.4488, 0.565], ["N", "2i", 0.3429, 0.2244, 0.9942], ["N", "2i", 0.3693, 0.7874, 0.5732]], "relaxed_in": "r²SCAN+rVV10", "starting_structure": "a measured one from the Crystallography Open Database"}, "ground_state": {"method": "r²SCAN+rVV10", "program": "dft", "energy_above_hull_meV_per_atom": 553, "band_gap_eV": 2.53, "magnetic_order": "none"}, "notes_on_the_results": {"notes": ["Spin–orbit coupling doesn't change the gap in r²SCAN on this structure, and so is taken not to change HSE06's."]}, "run_times": {"this_property": ["HSE06 single point with band energies (42 atoms, 3×3×3 k-mesh, bands at 8 k-points): 36 s on 16 vCPUs (AMD EPYC).", "r²SCAN single point, 2 runs (42 atoms): 6 s (3×3×3 k-mesh) and 15 s (100 k-points) on 16 vCPUs (AMD EPYC).", "r²SCAN single point with band energies, 3 runs (42 atoms, 3×3×3 k-mesh): from 9 s (bands at 15 k-points) to 17 s (bands at 106 k-points) on 16 vCPUs, summing to 41 s.", "r²SCAN+SOC single point with band energies (42 atoms, 3×3×3 k-mesh, with a search for the band edges over many further k-points): 19 s on 16 vCPUs (AMD EPYC).", "Together these used 31 vCPU-minutes.", "Of these, the runs added for a study of the band edges with spin–orbit coupling (methods run: r²SCAN, r²SCAN+SOC) used 22 vCPU-minutes.", "A calculation may also rest on runs that weren't added for it."]}}